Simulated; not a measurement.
{"formula": "Y5Rh2Pt2", "space_group": "Cmce", "property": "optical response and colour of a metal", "method": {"name": "r²SCAN", "program": "dft", "known_error": "In our tests on 21 metals, its reflectance near 633 nm missed the measured one by 4 percentage points in the median, but by 19 to 28 in copper, TiN and AuAl₂, and in an earlier test by 38 in VN."}, "notes": ["The spectrum is that of independent particles, without local fields or spin–orbit coupling. The free electrons' damping isn't calculated, but taken as 0.1 eV. The transitions between bands are smeared by 0.1 eV, and their lifetimes, which would smooth peaks and dips, are left out.", "A reflectance is a flat surface's at normal incidence, and the colour is that of its mirror reflection in daylight. They and ε are means over polarisations. The film is free-standing and has that mean ε, and the sunlight is AM1.5G. The sphere is far smaller than the wavelength, and a value for a range is a mean over photon energy. The dip is the lowest clear local minimum from 390 to 750 nm, and its place is only rough.", "The lowest plasmon is taken as the first energy at which ε₁ rises through zero with an ε₂ under 2, or under 5 if that zero is sharp. The strongest peak of energy loss can lie far higher. Over 8 eV ε₁ often grazes zero, so the plasmon can be many eV wide, and another zero could have counted. Its energy hasn't been tested against measurement."], "structure": {"cell": {"a": 14.801, "b": 7.409, "c": 7.487}, "sites": [["Y", "4a", 0, 0, 0], ["Y", "16g", 0.1367, 0.1731, 0.3308], ["Rh", "8f", 0, 0.1288, 0.6275], ["Pt", "8d", 0.2027, 0, 0]], "relaxed_in": "r²SCAN", "starting_structure": "a calculated one from the Alexandria database"}, "values": {"unscreened_plasma_energy_of_free_electrons_eV": 2.3, "least_unscreened_plasma_energy_over_polarisations_eV": 2.2, "polarisation_of_plasmon_and_onset": "none, as they are those of the mean ε", "lowest_plasmon_eV": 11.01, "interband_onset_eV": null, "reflectance_percent": {"450 nm": 50, "550 nm": 49, "633 nm": 55, "650 nm": 56}, "permittivity_at_633_nm": {"ε1": -2.7, "ε2": 17}, "dip_in_reflectance": {"wavelength_nm": 530, "reflectance_percent": 48}, "interband_ε2": {"0.5 eV": 74, "0.75 eV": 48, "1 eV": 41, "1.25 eV": 32, "1.5 eV": 29, "2 eV": 17, "3 eV": 15, "5 eV": 5.8}, "plasmonic_quality_−ε1/ε2_at_633_nm": 0.16, "colour_CIELAB": {"L*": 76, "a*": 4, "b*": -1, "C*": 4}, "sunlight_absorbed_by_an_opaque_piece_percent": 42, "daylight_through_a_10_nm_film_percent": 27, "width_of_hyperbolic_range_eV": 0.0, "absorption_of_a_small_sphere_in_water_um2_per_um3": {"400 to 700 nm": 15, "700 to 1350 nm": 4.7}, "mean_interband_ε2_from_800_to_2500_nm": 42}, "ground_state": {"method": "r²SCAN", "program": "dft", "energy_above_hull_meV_per_atom": 29, "magnetic_order": "none"}, "notes_on_the_results": {"notes": ["The free electrons' plasma energy is 2.30 eV (2.2 along a, 2.3 along b and 2.4 along c). The mean ε₁ first rises through zero at 0.30 eV, but with an ε₂ of 113 that is too damped to count as a plasmon. The lowest zero that is sharp, or has little loss, is the plasmon at 11.01 eV.", "The mean ε₂ of the transitions between bands is already over 1 at 0.3 eV, the lowest energy that is looked at, so no onset is given. A clear window, in which it stays under 1 just above the plasmon, is looked for only where the plasmon lies under 5 eV.", "At 633 nm, depending on the polarisation, it reflects 52% along a, 53% along b and 58% along c, a contrast of 5 points by the unrounded values.", "The absorption of a small sphere of it in water has no strong, clear peak between 0.5 and 5 eV, but rises to 93 μm² per μm³ by 5 eV. The sphere's plasmon needs ε₁ near −3.5 and a small ε₂.", "From 0.3 eV, the lowest energy that is looked at, to 0.73 eV, ε₁ is negative for one polarisation and positive for another, and that is the widest of several such stretches. But to count as hyperbolic it has to be larger in size than ε₂ in both, and no such range is 0.05 eV wide. Within that stretch it comes nearest at 0.47 eV, where ε is 12 + 96i along a, 3.5 + 71i along b and −9.9 + 83i along c."]}, "run_times": {"this_property": ["r²SCAN single point with independent-particle optics (18 atoms, 144 k-points, 36-point k-mesh for the optics, 333 bands, k·p interpolation between the k-points): 45 s on 16 vCPUs (AMD EPYC)."]}}